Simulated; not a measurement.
{"formula": "Pd8Zn3As2", "space_group": "Cmmm", "property": "Bader charges", "method": {"name": "r²SCAN, with Bader's analysis of the density", "program": "our DFT code", "known_error": "In our tests on over 100 crystals, our DFT code's and VASP's mean charges of an element differed by 0.01 e in the median, and by about 0.3 e at most, in perchlorates, where our DFT code's match a calculation with all the electrons."}, "notes": ["A Bader charge is not an oxidation state: in a salt it's usually smaller, and in an alloy it also counts how the atoms share the space.", "Our own script averages the atoms' charges, and gives any maximum of the density on a bond between two like atoms of a non-metal or metalloid to those atoms.", "Electrons between the atoms, as in an electride, count as an atom's unless the density has a maximum there."], "structure": {"cell": {"a": 7.269, "b": 13.173, "c": 4.244}, "sites": [["Pd", "4i", 0, 0.1682, 0], ["Pd", "4i", 0, 0.3865, 0], ["Pd", "8q", 0.2252, 0.1183, 0.5], ["Zn", "2c", 0.5, 0, 0.5], ["Zn", "4g", 0.1918, 0, 0], ["As", "4j", 0, 0.2679, 0.5]], "relaxed_in": "r²SCAN", "starting_structure": "a calculated one from the Alexandria database"}, "values": {"mean_charges_e": {"Pd": -0.22, "Zn": 0.49, "As": 0.14}, "mean_basin_volumes_Å3": {"Pd": 17.3, "Zn": 11.6, "As": 15.1}}, "ground_state": {"method": "r²SCAN", "program": "our DFT code", "energy_above_hull_meV_per_atom": 77, "magnetic_order": "none"}, "run_times": {"this_property": ["Our DFT code, r²SCAN single point with Bader charges (13 atoms, 480 k-points): 11 s on 16 vCPUs (AMD EPYC)."]}}